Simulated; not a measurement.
{"formula": "Fr2Pb2O3", "space_group": "I2_13", "property": "electric field gradients and quadrupole couplings", "method": {"name": "r²SCAN+rVV10", "program": "dft", "known_error": "In our tests on 74 crystals, 83 quadrupole couplings of various elements lay typically 10% from the measured ones, and within 25% four times in five, though small ones can be far off."}, "notes": ["The gradients are for atoms at rest. Vzz is the tensor's principal value of largest size. A coupling is the size of eQVzz/h, for the isotope's tabulated quadrupole moment Q (Stone, IAEA, INDC(NDS)-0833, 2021).", "Spin–orbit coupling is left out, which can move the gradients at and beside Pb. In our tests it moved some heavy elements' by next to nothing, and Bi's in Bi₂Se₃ by over half.", "We haven't compared a gradient at Fr and Pb with measurement, so the known error doesn't cover it.", "The remaining notes are on the crystal's structure and ground state.", "Nearly all the compounds of Fr from which the hull is built are copies of like elements' compounds, so a missing competing phase is likelier than usual.", "The gap in r²SCAN+rVV10 is typically 20 to 30% too narrow, by our tests.", "With spin–orbit coupling a gap in r²SCAN+rVV10 is usually too narrow, so it needn't be nearer the real one than the gap without."], "values": {"sites": {"Fr": {"Vzz_1e21_V_per_m2": 2.34, "asymmetry": 0.0}, "Pb": {"Vzz_1e21_V_per_m2": -29.2, "asymmetry": 0.0}, "O": {"Vzz_1e21_V_per_m2": 10.1, "asymmetry": 0.03, "Vzz_axis": "along ⟨100⟩ (towards a neighbouring Pb)", "isotope": "17O", "quadrupole_coupling_size_MHz": 6.23, "highest_NQR_line_MHz": 1.87}}}, "structure": {"cell": {"a": 9.141}, "sites": [["Fr", "8a", 0.0027, 0.0027, 0.0027], ["Pb", "8a", 0.2369, 0.2369, 0.2369], ["O", "12b", 0.2515, 0, 0.25]], "relaxed_in": "r²SCAN+rVV10", "starting_structure": "a guess, made by putting other elements into another crystal's structure, with its cell estimated from like compounds, by learned potentials and a fit to DFT's volumes"}, "ground_state": {"method": "r²SCAN+rVV10", "program": "dft", "energy_above_hull_meV_per_atom": 0, "magnetic_order": "none"}, "notes_on_the_results": {"notes": ["Among the atoms of O, Vzz lies along 6 different directions.", "By Löwdin's projections, O's p orbital along the axis of Vzz holds 1.47 electrons, and the two across it 1.83 each on average. These counts move charge from anions to cations, so they compare only between sites with like neighbours, and to about 0.03 electron. In our tests such counts followed large changes of a gradient, but not always those of about 10%."]}, "run_times": {"this_property": ["r²SCAN+rVV10 single point with electric field gradients (14 atoms, 5×5×5 k-mesh): 37 s on 4 vCPUs (Intel Xeon).", "r²SCAN+rVV10 single point (14 atoms, 5×5×5 k-mesh): 36 s on 4 vCPUs (Intel Xeon).", "Together these used 4.9 vCPU-minutes."]}}